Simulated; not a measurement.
{"formula": "K2Fe2NpO6", "space_group": "Cm", "property": "electric field gradients and quadrupole couplings", "method": {"name": "r²SCAN+U (U = 2.5 eV on Fe and 1 eV on Np)", "program": "dft", "known_error": "In our tests on 74 crystals, none a known magnet or with a U, 83 quadrupole couplings lay typically 10% from the measured ones, but small ones can be far off, and in four salts with nearly degenerate d orbitals Fe's Mössbauer splittings were mostly 1.6 to 3 times too large."}, "notes": ["The gradients are for atoms at rest. Vzz is the tensor's principal value of largest size. A coupling is the size of eQVzz/h, for the isotope's tabulated quadrupole moment Q (Stone, IAEA, INDC(NDS)-0833, 2021). A site's number counts its element's sites in the structure's order.", "Spin–orbit coupling is left out, which can move the gradients at and beside Np. In our tests it moved some heavy elements' by next to nothing, and Bi's in Bi₂Se₃ by over half.", "The remaining notes are on the crystal's structure and ground state.", "The ground state's moments on neptunium are the spins alone, without the orbital moments that spin–orbit coupling brings. The real moments on neptunium, and their order, may be quite different, or they may vanish.", "In our tests on oxides, the gap in r²SCAN with a U missed measured ones by 0.5 eV on average, and was about as often too wide as too narrow.", "With spin–orbit coupling a gap in r²SCAN+U is usually too narrow, so it needn't be nearer the real one than the gap without.", "r²SCAN+U can choose the wrong magnetic order, or give one to a crystal that really has none."], "caution": "Some of these results are doubtful; see the notes after them.", "structure": {"cell": {"a": 5.601, "b": 9.445, "c": 6.618, "beta": 109.31}, "sites": [["K", "4b", 0, 0.1774, 0], ["Fe", "4b", 0.0087, 0.3375, 0.4954], ["Np", "2a", 0.9956, 0, 0.4994], ["O", "2a", 0.2681, 0, 0.3341], ["O", "2a", 0.7515, 0, 0.6803], ["O", "4b", 0.2095, 0.1668, 0.6721], ["O", "4b", 0.2778, 0.34, 0.3171]], "relaxed_in": "r²SCAN+U (U = 2.5 eV on Fe and 1 eV on Np)", "starting_structure": "a calculated one from the Alexandria database"}, "values": {"sites": {"K": {"Vzz_1e21_V_per_m2": -4.6, "asymmetry": 0.32, "Vzz_axis": "at 37° to its shortest bond (to O)", "isotope": "39K", "quadrupole_coupling_size_MHz": 6.71, "highest_NQR_line_MHz": 3.42}, "Fe": {"Vzz_1e21_V_per_m2": 14.0, "asymmetry": 0.43}, "Np": {"Vzz_1e21_V_per_m2": null}, "O1": {"Vzz_1e21_V_per_m2": -1.09, "asymmetry": 0.69, "isotope": "17O", "quadrupole_coupling_size_MHz": 0.676, "highest_NQR_line_MHz": 0.188}, "O2": {"Vzz_1e21_V_per_m2": 0.7, "asymmetry": 0.13, "isotope": "17O", "quadrupole_coupling_size_MHz": 0.436, "highest_NQR_line_MHz": 0.13}, "O3": {"Vzz_1e21_V_per_m2": 1.21, "asymmetry": 0.53, "isotope": "17O", "quadrupole_coupling_size_MHz": 0.747, "highest_NQR_line_MHz": 0.214}, "O4": {"Vzz_1e21_V_per_m2": -1.01, "asymmetry": 0.9, "isotope": "17O", "quadrupole_coupling_size_MHz": 0.627, "highest_NQR_line_MHz": 0.169}}}, "ground_state": {"method": "r²SCAN+U", "program": "dft", "energy_above_hull_meV_per_atom": 164, "magnetic_order": "antiferromagnetic"}, "notes_on_the_results": {"notes": ["In 10²¹ V/m², Vzz comes out as +36.8 (asymmetry 0.30) at Np. That isn't given as a value, since the f shell may be partly filled, and this calculation can't be relied on for which of its orbitals are filled.", "The gradients are those of the magnetic state, whose order, uneven filling of the orbitals or slight distortion can give a site a gradient or an asymmetry that the structure's symmetry forbids. Where it makes a site's atoms differ, the largest is given. Vzz runs from +1.04 to +1.21 at O3 and from −1.01 to −0.94 at O4. An NQR line leaves out the hyperfine field of that order, which would split it.", "Where the asymmetry is near 1, Vzz's sign and axis say little.", "The remaining notes are on the crystal's structure and ground state.", "The crystal's relaxation began in space group C2/m with 11 atoms in the primitive cell, and didn't keep that symmetry.", "The pattern of the opposed spins is in doubt, since the order that was lowest in rougher runs seems to lack a change of structure by which the ground state gained.", "Against the structure on which the magnetic orders were first compared, the lowest one's relaxation shifts atoms by up to 0.08 Å.", "The electrons with a U may settle in several states, and this is the lowest that a search found in this cell. An order of f orbitals can distort a crystal far more here than it really does."]}, "run_times": {"this_property": ["r²SCAN+U single point with electric field gradients (22 atoms, 120 k-points, spin-polarised): 83 s on 16 vCPUs (Intel Xeon)."]}}